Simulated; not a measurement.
{"material": "amorphous WO₃", "defect": "Cl in place of O", "method": "These results are calculated by density functional theory, in the hybrid HSE06 unless a key names another functional. The film is modelled by 6 periodic cells, with no surface, which were chosen from 7 for a low energy and a wide gap. First the learned potential PET-MAD-S 1.6 quenched them from the melt at about 70 K/ps, with springs to keep hot anions from pairing. r²SCAN then aged each by keeping whichever of over 100 local disturbances lowered it, and r²SCAN+rVV10 relaxed it to zero stress. Plain r²SCAN then relaxed its atoms once more. Each site is a random O atom of a cell. The film only relaxes about the defect, and isn't melted or annealed with it, so an impurity that was there during growth may be bonded otherwise. Our plane-wave PAW DFT code relaxed each charge at fixed volume and spin, first in r²SCAN (500 eV) from distorted starts and from the neighbouring charges' structures, and then in HSE06 (450 eV) from the best of those, at Γ. Spin–orbit coupling and zero-point motion are left out. Charged cells have Kumagai and Oba's correction, and vertical levels that of Gake et al., both in our own code, with the film's dielectric constants from perturbation theory in r²SCAN, at Γ in one to three of its cells.", "known_error": "In our tests, mostly on vacancies, H and main-group guests in oxides and nitrides, a site's thermodynamic level in HSE06 moved by 0.05 eV in VASP at the same structures (root mean square), by 0.2 in a cell four times as large, and by 0.2 with 60% more starts, which moved a mean of six sites by 0.1. Most hardly moved, and a few by 1 eV or more. Those starts moved HSE06's vertical levels by 0.4 eV, and formation energies in both HSE06 and r²SCAN by 0.2, apart from two sites in Si₃N₄. Where we compared them, HSE06's gaps of such cells lay from about 1.5 eV under measured ones (SiO₂ and AlN) to about 1 over (Nb₂O₅), so whether a level near an edge is in a real film's gap isn't settled.", "check_against_measurements": "In HSE06, eleven vertical levels in amorphous oxides were 0.9 eV from measured absorption, photoemission and detrapping energies (root mean square), which misses our bar of 0.6, though an absorption also has the attraction that these leave out. The error in a change was 1.2 eV, against 2.1 for predicting none. HSE06's thermodynamic levels in two silicate glasses failed against redox potentials in melts: under 80% of pairs were in order, and changes were worse than predicting none. A melt compensates each charge and these cells don't, and the errors follow the defect's charge, by about 1 eV for each unit.", "definitions": "A level is the Fermi level at which two relaxed charges are equal in energy, whatever barrier lies between them. A vertical level keeps the atoms of its first charge, and has no attraction between electron and hole. Each method's edges are its own highest filled and lowest empty levels of the same cell with nothing added. They can be tail states, and they and the film's own traps can lie on the miscoordinated atoms that a fast quench leaves. U is the level at which a charge gains an electron less that at which it loses one. It is given only at sites where every carrier is on or beside the defect, so its mean needn't be the difference of the mean levels. A carrier counts as spread if under about half of it lies in a sphere of 15 atoms' volume. So small a cell can't hold a shallow, hydrogen-like state. A state with no unpaired electron is spin-restricted. Each method has its own state of each charge, which is the lowest that it found, except that one with a spread carrier has to be 0.7 eV lower to count, and one with a carrier trapped elsewhere 0.5 eV. Charges that weren't tried can be lower, as the film itself can trap further carriers. A bond is any contact within 0.45 Å of the covalent radii's sum that no third atom bridges at over 80°. Formation energies have the Fermi level at the method's own valence edge, and exchange atoms with Cl₂ molecules and O₂ molecules. They leave out what the glass itself gained, where undoing the defect shows a gain. An atom's spin or share is that in its Voronoi cell.", "charges_tried": ["+1", "0", "−1"], "site": "6 of 6", "place_angstrom": [11.84, 9.55, 3.78], "bonds_of_the_O_that_was_there_in_r2scan": "W at 1.87, W at 1.91 Å", "the_host_cells_atoms_by_number_of_bonds_in_r2scan": {"O": {"1": 21, "2": 57, "3": 3}, "W": {"4": 4, "5": 10, "6": 13}}, "structure_before_relaxing_made_from_the_r2scan_host": {"lattice_angstrom": [[12.818, -0.626, 0.386], [-0.634, 13.418, -0.146], [0.397, -0.143, 13.068]], "positions_angstrom": {"O1": [1.51, 5.16, 4.54], "O2": [4.55, 10.48, 3.05], "O3": [9.74, 9.79, 2.03], "O4": [10.99, 12.22, 1.37], "O5": [0.11, 6.34, 6.6], "O6": [12.67, 10.28, 1.4], "O7": [3.08, 13.55, 7.87], "O8": [0.74, 8.16, 2.77], "O9": [7.07, 10.0, 2.17], "O10": [9.64, 12.09, 12.38], "O11": [1.46, 9.26, 10.87], "O12": [0.06, 8.62, 5.39], "O13": [5.07, 10.85, 0.42], "O14": [7.03, 4.53, 1.47], "O15": [9.37, 3.43, 2.21], "O16": [4.3, 1.3, 5.7], "O17": [1.73, 8.74, 7.62], "O18": [1.25, 0.39, 7.02], "O19": [3.68, 3.66, 4.48], "O20": [5.0, 13.12, 2.47], "O21": [11.99, 0.79, 12.95], "O22": [4.02, 8.7, 11.58], "O23": [7.78, 6.25, 3.57], "O24": [12.68, 12.21, 3.57], "O25": [4.4, 11.35, 11.08], "O26": [12.05, 1.22, 8.35], "O27": [1.98, 10.83, 3.9], "O28": [2.11, 11.34, 6.67], "O29": [3.83, 9.26, 5.94], "O30": [6.47, 2.17, 0.2], "O31": [-1.19, 9.17, 7.66], "O32": [0.16, 3.59, 6.24], "O33": [1.64, 0.34, 9.79], "O34": [12.13, 8.07, 13.01], "O35": [10.97, 7.43, 2.47], "O36": [5.68, 8.25, 3.86], "O37": [4.65, 11.35, 7.49], "O38": [1.65, 1.95, 4.9], "O39": [4.26, 2.11, 2.54], "O40": [10.07, 9.41, 12.48], "O41": [2.25, 11.33, 9.26], "O42": [6.48, 0.33, 7.08], "O43": [8.61, 3.79, -0.59], "O44": [3.12, 0.14, 3.64], "O45": [8.27, 9.63, 4.52], "O46": [7.62, 7.46, 6.26], "O47": [11.5, 10.67, 6.2], "O48": [10.76, 1.0, 2.56], "O49": [3.85, 9.32, 8.99], "O50": [3.88, 8.53, 1.45], "O51": [2.83, 11.77, 1.5], "O52": [11.77, -0.79, 10.61], "O53": [11.85, 0.47, 5.69], "O54": [2.2, 6.17, 1.03], "O55": [5.01, 5.5, 3.34], "O56": [4.21, 12.28, 4.95], "O57": [10.28, 10.19, 9.89], "O58": [10.66, 4.45, 6.4], "O59": [8.38, 12.39, 1.83], "O60": [3.65, 6.07, 6.01], "O61": [10.01, 11.61, 3.8], "O62": [8.9, 14.14, 9.65], "O63": [2.97, 7.12, 3.47], "O64": [6.19, 7.43, 1.42], "O65": [2.41, 10.97, 12.31], "O66": [12.0, 5.85, 4.47], "O67": [-0.27, 11.7, 8.21], "O68": [11.75, 3.27, 4.19], "O69": [9.22, 2.01, 4.72], "O70": [12.84, 6.61, 9.52], "O71": [7.07, 1.95, 2.59], "O72": [10.3, 7.69, 5.16], "O73": [7.84, -1.38, 4.37], "O74": [8.83, 7.29, 0.8], "O75": [4.69, 13.44, 13.09], "O76": [9.98, 12.03, 7.99], "O77": [1.44, 8.76, 0.42], "O78": [9.42, 1.2, 13.67], "O79": [9.31, 9.51, 7.31], "O80": [12.42, 10.51, 11.88], "W81": [10.42, 0.08, 0.76], "W82": [8.84, 8.55, 5.81], "W83": [10.17, 8.3, 1.12], "W84": [11.03, 10.37, 7.79], "W85": [3.24, 5.53, 4.47], "W86": [8.04, 2.96, 0.77], "W87": [10.68, 10.76, 11.52], "W88": [5.53, 9.05, 2.37], "W89": [1.42, 12.69, 8.39], "W90": [2.29, 7.68, 1.8], "W91": [10.35, 13.43, 9.11], "W92": [3.25, 9.88, 10.64], "W93": [4.38, 12.97, 6.67], "W94": [8.23, 11.22, 3.16], "W95": [5.67, 1.24, 1.8], "W96": [0.79, 9.82, 12.6], "W97": [4.19, 11.71, 12.94], "W98": [12.21, 4.47, 5.7], "W99": [10.27, 2.46, 3.47], "W100": [3.35, 1.84, 4.35], "W101": [12.07, 7.75, 4.24], "W102": [3.25, 11.8, 3.35], "W103": [0.23, 1.73, 6.3], "W104": [11.56, 11.19, 2.84], "W105": [6.52, 5.95, 2.47], "W106": [3.18, 10.04, 7.29], "W107": [0.15, 7.91, 7.59], "Cl108": [11.84, 9.55, 3.78]}}, "gap_in_hse06_ev": 3.77, "gap_in_r2scan_ev": 2.73, "levels": [{"charges": "+1/0", "above_valence_edge_in_hse06_ev": 3.33, "below_conduction_edge_in_hse06_ev": 0.43, "above_valence_edge_in_r2scan_ev": 2.62, "notes_on_hse06": ["Here a carrier lies mainly on the film's atoms beyond the defect's first neighbours at charge 0, in a trap that the film has anyway or that the defect made."]}, {"charges": "0/−1", "above_valence_edge_in_hse06_ev": 3.29, "below_conduction_edge_in_hse06_ev": 0.47, "above_valence_edge_in_r2scan_ev": 2.76, "notes_on_hse06": ["Here a carrier lies mainly on the film's atoms beyond the defect's first neighbours at charge 0 and −1, in a trap that the film has anyway or that the defect made."]}, {"charges": "+1/−1", "above_valence_edge_in_hse06_ev": 3.31, "below_conduction_edge_in_hse06_ev": 0.45, "above_valence_edge_in_r2scan_ev": 2.69, "notes_on_hse06": ["Here a carrier lies mainly on the film's atoms beyond the defect's first neighbours at charge −1, in a trap that the film has anyway or that the defect made."]}], "states_in_hse06": [{"charge": "+1", "unpaired_electrons": 0, "lowest_of_the_charges_tried_at_fermi_levels": "below 3.31 eV", "formation_energy_in_hse06_ev": -0.74, "formation_energy_in_r2scan_ev": -0.13, "correction_included_in_hse06_ev": 0.04, "bonds_of_the_added_Cl": "W at 2.40, W at 2.57 Å", "unpaired_electrons_tried_in_either_method": [0], "starts": {"HSE06": 2, "r²SCAN": 8}, "largest_force_ev_per_angstrom": 0.026, "relaxed_positions_of_atoms_that_moved_over_0.15_angstrom": {"O1": [1.34, 5.13, 4.49], "O2": [4.76, 10.62, 3.06], "O3": [9.83, 9.98, 2.04], "O4": [10.87, 12.34, 0.88], "O5": [-0.1, 6.22, 6.55], "O6": [12.71, 10.55, 1.23], "O8": [0.57, 7.82, 2.69], "O10": [9.45, 12.18, 12.15], "O12": [-0.01, 8.39, 5.28], "O14": [6.87, 4.65, 1.46], "O15": [9.24, 3.46, 2.09], "O17": [1.74, 8.61, 7.49], "O18": [1.22, 0.25, 7.08], "O21": [11.6, 1.03, 12.62], "O24": [12.63, 12.82, 2.96], "O25": [4.51, 11.23, 11.08], "O27": [2.22, 10.73, 3.89], "O30": [6.24, 2.35, 0.15], "O35": [10.89, 7.6, 2.53], "O40": [10.11, 9.56, 12.56], "O43": [8.39, 3.92, -0.66], "O45": [8.51, 9.98, 4.58], "O46": [7.54, 7.78, 6.09], "O47": [11.4, 10.84, 6.34], "O48": [10.69, 1.09, 2.23], "O50": [3.84, 8.66, 1.63], "O53": [11.88, 0.28, 5.76], "O54": [2.39, 6.32, 0.9], "O58": [10.56, 4.12, 6.47], "O59": [8.31, 12.45, 1.63], "O60": [3.44, 6.0, 6.01], "O61": [10.09, 11.97, 3.49], "O62": [9.01, 14.2, 9.79], "O66": [11.68, 5.66, 4.47], "O68": [11.61, 3.17, 4.17], "O69": [9.13, 1.85, 4.43], "O71": [6.93, 2.06, 2.5], "O73": [7.91, -1.19, 4.22], "O74": [8.82, 7.5, 0.81], "O76": [9.98, 12.05, 8.18], "O77": [1.39, 8.92, 0.56], "O78": [9.1, 1.28, 13.52], "W81": [10.12, 0.25, 0.45], "W82": [8.88, 8.75, 5.8], "W83": [10.16, 8.48, 1.11], "W85": [3.07, 5.5, 4.46], "W86": [7.81, 3.12, 0.69], "W94": [8.29, 11.38, 3.04], "W98": [12.08, 4.24, 5.79], "W99": [10.18, 2.44, 3.27], "W101": [11.95, 7.39, 4.19], "W103": [0.26, 1.57, 6.34], "W104": [11.56, 11.64, 2.42], "W105": [6.37, 6.02, 2.51], "Cl108": [12.26, 9.93, 3.95]}}, {"charge": "0", "unpaired_electrons": 1, "carriers": "some trapped elsewhere in the film", "formation_energy_in_hse06_ev": 2.59, "formation_energy_in_r2scan_ev": 2.49, "bonds_of_the_added_Cl": "W at 2.41, W at 2.55 Å", "atoms_with_most_spin": [{"atom": "W96", "spin": 0.55, "from_the_added_atom_angstrom": 4.2, "bonds": "O at 1.83, O at 1.88, O at 1.90, O at 1.93, O at 2.06, O at 2.09 Å"}, {"atom": "W90", "spin": 0.11, "from_the_added_atom_angstrom": 4.4, "bonds": "O at 1.68, O at 1.85, O at 1.86, O at 1.93, O at 1.94 Å"}], "unpaired_electrons_tried_in_either_method": [1], "starts": {"HSE06": 3, "r²SCAN": 11}, "largest_force_ev_per_angstrom": 0.046, "relaxed_positions_of_atoms_that_moved_over_0.15_angstrom": {"O1": [1.33, 5.12, 4.47], "O2": [4.8, 10.61, 3.08], "O3": [9.88, 9.99, 2.03], "O4": [10.9, 12.37, 0.96], "O5": [-0.06, 6.21, 6.56], "O6": [12.69, 10.51, 1.27], "O8": [0.58, 7.73, 2.69], "O9": [7.21, 9.94, 2.23], "O10": [9.47, 12.19, 12.19], "O12": [0.01, 8.34, 5.29], "O14": [6.89, 4.62, 1.48], "O17": [1.76, 8.63, 7.48], "O18": [1.21, 0.25, 7.06], "O19": [3.51, 3.62, 4.38], "O21": [11.64, 1.03, 12.68], "O24": [12.64, 12.73, 3.06], "O25": [4.55, 11.23, 11.07], "O27": [2.25, 10.72, 3.88], "O30": [6.28, 2.33, 0.15], "O35": [10.87, 7.6, 2.6], "O38": [1.64, 1.81, 4.96], "O40": [10.05, 9.57, 12.56], "O43": [8.44, 3.91, -0.63], "O45": [8.52, 9.87, 4.56], "O46": [7.55, 7.7, 6.14], "O47": [11.38, 10.89, 6.34], "O48": [10.67, 1.07, 2.3], "O50": [3.9, 8.62, 1.66], "O51": [2.98, 11.75, 1.49], "O53": [11.85, 0.3, 5.75], "O54": [2.42, 6.31, 0.86], "O58": [10.6, 4.09, 6.51], "O59": [8.33, 12.42, 1.66], "O60": [3.42, 5.99, 6.0], "O61": [10.09, 11.92, 3.55], "O62": [8.98, 14.23, 9.77], "O65": [2.56, 10.97, 12.28], "O66": [11.67, 5.61, 4.48], "O68": [11.62, 3.13, 4.2], "O69": [9.11, 1.87, 4.5], "O70": [12.82, 6.59, 9.37], "O71": [6.94, 2.07, 2.51], "O73": [7.92, -1.3, 4.24], "O74": [8.9, 7.42, 0.75], "O76": [9.93, 12.05, 8.17], "O77": [1.45, 8.9, 0.59], "O78": [9.13, 1.26, 13.57], "W81": [10.16, 0.24, 0.51], "W83": [10.2, 8.45, 1.1], "W85": [3.06, 5.52, 4.43], "W86": [7.85, 3.1, 0.72], "W94": [8.31, 11.31, 3.04], "W98": [12.12, 4.23, 5.8], "W99": [10.18, 2.43, 3.33], "W101": [11.96, 7.34, 4.17], "W102": [3.4, 11.81, 3.34], "W103": [0.25, 1.57, 6.32], "W104": [11.55, 11.58, 2.48], "W107": [0.14, 7.87, 7.44], "Cl108": [12.27, 9.87, 4.01]}}, {"charge": "−1", "unpaired_electrons": 2, "carriers": "some trapped elsewhere in the film", "lowest_of_the_charges_tried_at_fermi_levels": "above 3.31 eV", "formation_energy_in_hse06_ev": 5.88, "formation_energy_in_r2scan_ev": 5.25, "correction_included_in_hse06_ev": -0.04, "bonds_of_the_added_Cl": "W at 2.40, W at 2.60 Å", "atoms_with_most_spin": [{"atom": "W84", "spin": 0.68, "from_the_added_atom_angstrom": 4.1, "bonds": "O at 1.67, O at 1.98, O at 1.99, O at 2.00, O at 2.07, O at 2.18 Å"}, {"atom": "W96", "spin": 0.57, "from_the_added_atom_angstrom": 4.2, "bonds": "O at 1.82, O at 1.90, O at 1.91, O at 1.93, O at 2.05, O at 2.07 Å"}, {"atom": "W90", "spin": 0.11, "from_the_added_atom_angstrom": 4.2, "bonds": "O at 1.69, O at 1.83, O at 1.86, O at 1.92, O at 1.96 Å"}], "other_minima": [{"uncorrected_energy_over_this_in_hse06_ev": 0.28, "unpaired_electrons": 2}, {"uncorrected_energy_over_this_in_hse06_ev": 0.51, "unpaired_electrons": 0}], "unpaired_electrons_tried_in_either_method": [0, 2], "starts": {"HSE06": 3, "r²SCAN": 14}, "largest_force_ev_per_angstrom": 0.03, "relaxed_positions_of_atoms_that_moved_over_0.15_angstrom": {"O1": [1.12, 5.19, 4.52], "O2": [4.76, 10.66, 3.13], "O3": [9.86, 9.95, 2.06], "O4": [10.92, 12.28, 0.94], "O5": [-0.32, 6.09, 6.66], "O6": [12.71, 10.45, 1.27], "O7": [3.29, 13.19, 7.82], "O8": [0.48, 7.63, 2.79], "O10": [9.53, 12.18, 12.13], "O11": [1.51, 9.06, 11.0], "O12": [-0.09, 8.25, 5.36], "O13": [5.14, 10.53, 0.48], "O14": [6.86, 4.57, 1.27], "O15": [9.27, 3.45, 2.02], "O16": [4.79, 2.14, 4.83], "O17": [1.62, 8.44, 7.6], "O18": [1.51, 0.1, 7.09], "O19": [2.9, 3.68, 3.36], "O21": [11.79, 0.96, 12.69], "O22": [4.02, 8.35, 11.68], "O23": [7.51, 6.02, 3.57], "O24": [12.66, 12.69, 3.02], "O25": [4.62, 10.92, 11.07], "O26": [12.46, 1.06, 8.4], "O27": [2.2, 10.87, 3.85], "O28": [2.33, 10.98, 6.7], "O29": [3.82, 8.69, 6.09], "O30": [6.41, 2.22, -0.09], "O32": [0.16, 3.35, 6.18], "O33": [1.99, -0.04, 9.87], "O34": [12.09, 8.04, 13.16], "O35": [10.81, 7.54, 2.63], "O37": [4.83, 10.75, 7.49], "O38": [2.09, 1.92, 5.23], "O39": [4.2, 1.99, 2.02], "O40": [10.09, 9.57, 12.59], "O41": [2.46, 10.93, 9.24], "O42": [6.61, -0.13, 7.22], "O43": [8.53, 3.9, -0.75], "O45": [8.46, 9.94, 4.56], "O46": [7.44, 7.76, 6.13], "O47": [11.41, 10.8, 6.36], "O48": [10.71, 1.04, 2.26], "O49": [3.83, 8.83, 9.07], "O50": [3.8, 8.61, 1.83], "O51": [3.02, 11.76, 1.44], "O52": [12.04, -0.87, 10.69], "O53": [12.31, 0.15, 5.71], "O54": [2.38, 6.24, 1.09], "O55": [4.77, 5.44, 3.17], "O56": [4.21, 12.42, 5.02], "O58": [10.49, 3.81, 6.52], "O59": [8.36, 12.41, 1.61], "O60": [3.52, 5.31, 5.77], "O61": [10.09, 11.92, 3.53], "O62": [9.34, 14.37, 9.8], "O63": [2.79, 7.14, 3.67], "O65": [2.6, 10.81, 12.27], "O66": [11.46, 5.56, 4.59], "O67": [-0.11, 11.53, 8.31], "O68": [11.58, 3.11, 4.16], "O69": [9.06, 1.85, 4.39], "O70": [12.63, 6.46, 9.5], "O71": [6.99, 2.02, 2.3], "O72": [10.17, 7.77, 5.21], "O73": [7.9, -1.22, 4.18], "O75": [5.0, 13.15, 12.89], "O76": [10.0, 12.13, 8.2], "O77": [1.4, 8.81, 0.67], "O78": [9.24, 1.26, 13.45], "W81": [10.23, 0.2, 0.46], "W82": [8.78, 8.75, 5.83], "W85": [2.86, 5.39, 4.23], "W86": [7.89, 3.08, 0.56], "W89": [1.54, 12.3, 8.44], "W90": [2.18, 7.7, 1.9], "W91": [10.64, 13.44, 9.22], "W92": [3.33, 9.55, 10.71], "W93": [4.56, 12.41, 6.81], "W94": [8.29, 11.33, 3.02], "W95": [5.68, 1.16, 1.49], "W97": [4.36, 11.45, 12.89], "W98": [12.0, 4.1, 5.85], "W99": [10.15, 2.42, 3.25], "W100": [3.39, 1.99, 3.93], "W101": [11.84, 7.26, 4.27], "W102": [3.41, 11.9, 3.31], "W103": [0.61, 1.47, 6.35], "W104": [11.56, 11.53, 2.48], "W105": [6.31, 5.89, 2.4], "W106": [3.2, 9.57, 7.38], "W107": [-0.04, 7.73, 7.56], "Cl108": [12.26, 9.81, 3.99]}}]}